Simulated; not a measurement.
{"material": "amorphous SiO₂/largely crystalline HfO₂ with an oxide layer of 75% Te and 25% Dy", "family": "dipole layers between amorphous silica and largely crystalline hafnia", "design": {"dopant": "Te", "codopant": "Dy", "share": 25}, "added_cations_1e14_per_cm2": {"Dy": 1.81, "Te": 5.44}, "method": "Learned potentials made this structure. NEP89 quenched the two films, and PET-MAD relaxed them, and then, with every mass set to 25 u, melted the middle of the stack at 5000 K, held it at 3200 K for 4.5 ps, cooled it to 1400 K in 9 ps and then to 100 K, and relaxed it. r²SCAN in our DFT code at 500 eV (PAW, Γ point, dipole correction) then relaxed it for up to 12 steps, towards 0.12 eV/Å. Atoms tagged 0 stayed where the potentials put them, and those tagged 2 moved as one body. The undoped stacks' and crystalline oxides' values were calculated beforehand in our DFT code, with the same PAW files. A threshold shift is the vacuum step of a blank, which is the same stack with a layer of HfO₂, less this stack's. The learned potential is poor for open 4f shells, so it melted Y in place of Dy, and only the DFT relaxation tells the two apart. There Dy is trivalent, with its 4f electrons held in the core, so their levels are left out of the gap.", "check_against_measurements": "This method missed its check: for six elements, differences between mean shifts were 0.32 V off, where 0.25 was allowed and predicting no change gives 0.44. That supports a large change's direction, and not its size. The other quantities are unchecked. Measured with Dy alone, in other stacks: about −0.25 V from a 1 nm cap, of which an unknown share reached the interface (Van Elshocht et al., Journal of Vacuum Science and Technology B 27, 209, 2009). No measured shift was compared for Te.", "limits": "There is no silicon channel, gate metal or fixed charge, and the layer was put at the interface by hand. The potentials have no explicit long-range electrostatics. PET-MAD's energies favour large dipoles more than r²SCAN's do, so it probably exaggerates differences between layers. The slab's free faces can set its gap. The melt's height is fixed by an assumed volume for each oxide, which the added thickness mostly repeats.", "note": "This is one small glass. Its step scatters from glass to glass by 0.6 to 1.2 V, depending on the layer, so only the mean of many is a prediction. A state's shares are as our DFT code divides it among the atoms, and another division would give other shares.", "caution": "Some of these results are doubtful; see the notes after them.", "zero_of_the_shifts": "The blank only adds HfO₂ to HfO₂, which should shift nothing, yet its vacuum step lies 0.26 ± 0.05 V from that of the stack with no layer, for an unknown cause. So the zero of these shifts is unsure by about that much, and those from the blank were mostly more negative than the measured ones.", "threshold_shift_of_all_cells_V": {"mean": -0.775, "standard_error": 0.076, "cells": 127, "mean_from_the_stack_with_no_layer": -0.503}, "r2SCAN": {"vacuum_step_hafnia_less_silica_eV": -0.672, "slab_gap_eV": 3.546, "highest_filled_state_shares": {"O": 0.93, "Si": 0.0, "Hf": 0.04, "Te": 0.02, "Dy": 0.0}, "lowest_empty_state_shares": {"O": 0.45, "Si": 0.0, "Hf": 0.05, "Te": 0.49, "Dy": 0.0}, "threshold_shift_V": -1.189, "largest_force_left_eV_per_angstrom": 0.403, "dopants": {"Dy": {"effective_coordination_number": 6.33, "oxygen_bond_angstrom": 2.28, "share_of_its_oxygens_on_Si": 0.0, "share_of_its_oxygens_on_Hf": 1.0}, "Te": {"effective_coordination_number": 3.09, "oxygen_bond_angstrom": 1.894, "share_of_its_oxygens_on_Si": 0.06, "share_of_its_oxygens_on_Hf": 0.62}}, "Si_O_Si_bridges": 47, "oxygens_on_one_Si": 2, "O_O_bonds": 0}, "structure_from_the_learned_potentials": {"cell_angstrom": [10.5, 10.5, 30.0], "elements": "O O O O Si O Si O O O O O Si O O Si Si Si O Si Si O O O Si O Si O O Si O O O Si O O O O O Si Si O O Si O O O O O Si Si O O O O O O Si Si O Si O O O Si Si O O Si O O Si O Hf Hf O O O O O O O O O O O O Hf O O Hf Hf O O O Hf Hf O O Hf O Hf Hf O Hf Hf Hf Hf O O Hf O Hf O O O O O O O O O O Hf O O O O Hf Hf Hf Hf O O O O Hf O Hf O O Hf O O O Te O O O Te O O O O O Te O Dy Dy O Te O Te O O O Te", "tags": "01001111001000010100011011110001001000001110110010001011111100011010110121211222221112211222122211121112112111222212111121112122211212222221211111111111111111111111111", "positions_angstrom": [[7.958, 3.794, 7.728], [6.106, 8.51, 10.139], [5.118, 6.359, 5.428], [9.864, 5.05, 6.177], [2.87, 9.777, 9.577], [0.8, 2.854, 9.882], [3.493, 4.547, 11.044], [6.359, 10.096, 12.199], [9.252, 0.925, 7.879], [0.346, 1.408, 5.746], [2.563, 3.975, 12.259], [6.62, 9.999, 7.742], [1.799, 3.466, 8.69], [5.679, 4.941, 7.516], [5.818, 0.955, 5.569], [0.231, 7.812, 12.177], [1.825, 1.175, 6.424], [6.011, 8.555, 11.764], [1.164, 7.209, 6.634], [4.845, 2.131, 6.119], [5.746, 4.946, 5.884], [6.561, 3.636, 9.775], [6.794, 2.273, 11.947], [1.703, 10.051, 6.429], [0.916, 1.356, 10.519], [4.563, 7.984, 12.329], [8.121, 6.39, 11.868], [7.547, 4.868, 12.0], [5.318, 7.782, 7.757], [0.31, 5.913, 7.208], [3.46, 8.271, 6.083], [3.294, 6.164, 10.878], [8.858, 8.914, 8.908], [5.643, 9.071, 8.691], [2.781, 8.888, 10.896], [2.117, 8.838, 8.508], [7.311, 4.863, 5.419], [4.976, 3.59, 5.367], [1.847, 2.175, 7.712], [2.095, 8.552, 6.909], [9.428, 7.508, 9.48], [10.491, 9.278, 12.802], [7.754, 0.535, 10.155], [9.296, 1.217, 6.25], [9.567, 6.712, 12.618], [3.132, 3.894, 9.576], [4.357, 10.012, 9.009], [9.771, 6.56, 8.234], [8.307, 6.672, 10.289], [6.4, 3.652, 8.2], [5.002, 7.804, 6.157], [8.697, 2.614, 5.673], [0.139, 7.796, 10.541], [8.28, 0.032, 5.7], [10.308, 0.277, 10.059], [8.738, 0.69, 12.663], [4.995, 4.302, 11.603], [8.977, 0.027, 9.193], [7.42, 0.786, 11.738], [1.765, 7.351, 12.63], [6.719, 10.214, 6.104], [3.318, 1.574, 5.846], [5.481, 2.404, 7.629], [0.788, 1.301, 12.14], [10.288, 0.39, 13.093], [8.514, 4.124, 6.231], [2.318, 0.728, 9.983], [6.064, 8.851, 5.48], [6.499, 3.763, 11.371], [7.066, 7.505, 12.41], [1.253, 4.799, 7.941], [3.106, 7.546, 11.683], [6.24, 2.353, 22.809], [0.55, 9.523, 20.063], [7.704, 2.351, 24.202], [6.487, 3.883, 16.179], [1.134, 5.853, 19.758], [0.987, 5.853, 22.812], [0.987, 9.358, 22.809], [0.99, 2.356, 22.819], [8.962, 9.366, 22.611], [3.751, 7.607, 24.568], [1.419, 1.847, 17.276], [9.422, 6.807, 15.953], [4.229, 1.741, 18.745], [6.557, 4.099, 24.631], [3.714, 9.368, 22.612], [2.774, 0.439, 17.855], [2.35, 0.438, 20.096], [3.749, 4.105, 24.578], [5.127, 7.602, 23.102], [7.709, 5.85, 24.2], [9.685, 2.31, 18.614], [1.312, 7.606, 24.621], [8.965, 2.354, 22.619], [5.121, 0.604, 23.101], [8.168, 3.526, 17.388], [3.653, 0.537, 16.024], [7.158, 2.595, 18.85], [10.371, 0.606, 23.104], [10.257, 0.605, 21.002], [4.149, 9.124, 20.327], [10.147, 0.99, 16.533], [6.562, 7.601, 24.627], [2.961, 5.624, 20.547], [6.115, 0.888, 19.152], [7.709, 9.355, 24.198], [3.38, 2.072, 20.57], [1.469, 5.63, 17.098], [4.411, 2.184, 13.807], [2.459, 5.853, 24.198], [6.236, 9.353, 22.812], [2.458, 2.355, 24.206], [8.997, 4.105, 24.575], [1.206, 9.688, 18.101], [1.305, 0.603, 24.63], [6.168, 0.322, 17.172], [7.776, 6.947, 20.165], [2.434, 3.697, 20.002], [8.483, 1.903, 16.289], [8.996, 0.603, 24.576], [10.242, 3.971, 20.974], [4.77, 4.288, 20.956], [6.315, 5.573, 20.316], [6.554, 0.604, 24.627], [9.54, 9.573, 16.353], [3.747, 0.606, 24.574], [1.308, 4.107, 24.633], [10.374, 7.606, 23.099], [8.724, 2.463, 20.425], [9.546, 5.846, 20.334], [10.373, 4.103, 23.107], [4.987, 7.36, 20.995], [8.964, 5.856, 22.615], [9.001, 7.607, 24.568], [3.716, 5.851, 22.615], [2.458, 9.358, 24.196], [3.714, 2.358, 22.62], [5.121, 4.1, 23.106], [7.538, 0.838, 20.627], [6.238, 5.849, 22.816], [2.093, 7.501, 18.218], [6.297, 5.199, 18.374], [10.148, 7.826, 21.017], [3.62, 6.205, 18.813], [5.026, 4.703, 17.023], [5.277, 8.928, 15.166], [3.754, 4.757, 14.906], [5.297, 6.514, 16.34], [5.425, 0.369, 15.461], [3.675, 9.136, 18.376], [9.234, 4.929, 18.558], [9.161, 9.574, 19.031], [0.126, 0.822, 14.595], [10.496, 7.511, 18.362], [8.959, 8.239, 17.523], [10.031, 3.982, 16.2], [0.768, 3.861, 18.496], [7.862, 9.102, 20.719], [7.724, 4.308, 20.78], [0.296, 5.593, 15.598], [4.866, 0.626, 20.976], [4.117, 7.362, 15.091], [2.279, 8.129, 20.264], [2.713, 7.815, 16.21], [6.042, 9.39, 19.542], [2.954, 3.244, 14.064]]}, "structure_after_r2SCAN": {"cell_angstrom": [10.5, 10.5, 30.0], "elements": "O O O O Si O Si O O O O O Si O O Si Si Si O Si Si O O O Si O Si O O Si O O O Si O O O O O Si Si O O Si O O O O O Si Si O O O O O O Si Si O Si O O O Si Si O O Si O O Si O Hf Hf O O O O O O O O O O O O Hf O O Hf Hf O O O Hf Hf O O Hf O Hf Hf O Hf Hf Hf Hf O O Hf O Hf O O O O O O O O O O Hf O O O O Hf Hf Hf Hf O O O O Hf O Hf O O Hf O O O Te O O O Te O O O O O Te O Dy Dy O Te O Te O O O Te", "tags": "01001111001000010100011011110001001000001110110010001011111100011010110121211222221112211222122211121112112111222212111121112122211212222221211111111111111111111111111", "positions_angstrom": [[7.958, 3.794, 7.728], [6.106, 8.486, 10.122], [5.118, 6.359, 5.428], [9.864, 5.05, 6.177], [2.871, 9.772, 9.586], [0.812, 2.84, 9.888], [3.476, 4.515, 10.995], [6.312, 10.073, 12.165], [9.252, 0.925, 7.879], [0.346, 1.408, 5.746], [2.416, 3.952, 12.089], [6.62, 9.999, 7.742], [1.799, 3.466, 8.69], [5.679, 4.941, 7.516], [5.818, 0.955, 5.569], [0.237, 7.737, 12.138], [1.825, 1.175, 6.424], [6.003, 8.524, 11.748], [1.164, 7.209, 6.634], [4.845, 2.131, 6.119], [5.746, 4.946, 5.884], [6.537, 3.642, 9.775], [6.78, 2.25, 11.938], [1.703, 10.051, 6.429], [0.904, 1.34, 10.538], [4.568, 7.94, 12.305], [8.109, 6.364, 11.847], [7.5, 4.855, 11.996], [5.318, 7.782, 7.757], [0.31, 5.913, 7.208], [3.46, 8.271, 6.083], [3.331, 6.136, 10.827], [8.858, 8.914, 8.908], [5.643, 9.071, 8.691], [2.788, 8.865, 10.888], [2.117, 8.838, 8.508], [7.311, 4.863, 5.419], [4.976, 3.59, 5.367], [1.847, 2.175, 7.712], [2.095, 8.552, 6.909], [9.413, 7.499, 9.476], [10.487, 9.202, 12.736], [7.726, 0.531, 10.128], [9.296, 1.217, 6.25], [9.575, 6.634, 12.562], [3.163, 3.881, 9.509], [4.357, 10.012, 9.009], [9.771, 6.56, 8.234], [8.286, 6.657, 10.267], [6.4, 3.652, 8.2], [5.002, 7.804, 6.157], [8.697, 2.614, 5.673], [0.147, 7.75, 10.505], [8.28, 0.032, 5.7], [10.3, 0.273, 10.051], [8.704, 0.606, 12.602], [4.942, 4.225, 11.62], [8.966, 0.026, 9.194], [7.377, 0.755, 11.717], [1.771, 7.275, 12.572], [6.719, 10.214, 6.104], [3.318, 1.574, 5.846], [5.481, 2.404, 7.629], [0.735, 1.259, 12.163], [10.224, 0.287, 13.082], [8.514, 4.124, 6.231], [2.312, 0.714, 10.012], [6.064, 8.851, 5.48], [6.463, 3.734, 11.375], [7.085, 7.502, 12.392], [1.253, 4.799, 7.941], [3.12, 7.509, 11.646], [5.55, 1.736, 22.614], [-0.061, 8.987, 19.716], [7.015, 1.733, 24.006], [5.898, 3.288, 15.943], [0.474, 5.318, 19.57], [0.297, 5.236, 22.617], [0.297, 8.74, 22.613], [0.3, 1.739, 22.623], [8.273, 8.749, 22.416], [3.061, 6.99, 24.372], [1.039, 1.66, 17.053], [9.164, 6.413, 15.598], [3.675, 1.253, 18.572], [5.867, 3.481, 24.436], [3.024, 8.75, 22.417], [2.183, 0.102, 17.632], [1.78, -0.113, 19.903], [3.059, 3.488, 24.383], [4.437, 6.984, 22.907], [7.02, 5.233, 24.005], [9.173, 1.797, 18.392], [0.622, 6.988, 24.425], [8.275, 1.737, 22.424], [4.431, -0.014, 22.906], [7.577, 2.989, 17.182], [3.19, 0.082, 15.845], [6.645, 1.969, 18.658], [9.681, -0.011, 22.908], [9.594, -0.033, 20.77], [3.462, 8.592, 20.13], [9.701, 0.602, 16.509], [5.872, 6.984, 24.432], [2.274, 5.074, 20.405], [5.522, 0.315, 19.014], [7.02, 8.737, 24.002], [2.777, 1.556, 20.387], [0.96, 5.075, 16.85], [3.962, 1.843, 13.501], [1.769, 5.236, 24.002], [5.547, 8.735, 22.617], [1.768, 1.737, 24.011], [8.307, 3.488, 24.38], [0.329, 9.846, 17.856], [0.616, -0.014, 24.435], [5.677, -0.216, 17.042], [7.057, 6.322, 20.034], [1.745, 3.148, 19.903], [7.961, 1.409, 16.11], [8.306, -0.015, 24.381], [9.581, 3.371, 20.789], [4.106, 3.638, 20.779], [5.644, 4.928, 20.116], [5.864, -0.014, 24.431], [8.92, 9.204, 16.025], [3.058, -0.011, 24.379], [0.619, 3.49, 24.437], [9.684, 6.989, 22.904], [8.136, 1.838, 20.216], [8.848, 5.242, 20.195], [9.683, 3.485, 22.911], [4.227, 6.763, 20.799], [8.274, 5.239, 22.42], [8.312, 6.99, 24.373], [3.027, 5.234, 22.42], [1.768, 8.74, 24.001], [3.024, 1.741, 22.425], [4.432, 3.482, 22.911], [6.927, 0.22, 20.458], [5.548, 5.232, 22.62], [1.703, 6.846, 17.927], [5.73, 4.486, 18.185], [9.453, 7.244, 20.757], [3.057, 5.534, 18.66], [4.461, 4.099, 16.806], [4.842, 8.384, 15.191], [3.394, 4.375, 14.729], [4.82, 5.949, 16.275], [4.962, -0.187, 15.348], [2.882, 8.649, 18.11], [8.619, 4.452, 18.368], [8.492, 8.953, 18.757], [-0.038, 0.616, 14.615], [10.237, 7.364, 17.938], [8.542, 7.791, 17.148], [9.404, 3.572, 16.014], [0.192, 3.411, 18.305], [7.258, 8.474, 20.484], [7.065, 3.687, 20.58], [-0.16, 5.023, 15.322], [4.236, 0.06, 20.795], [3.774, 6.779, 14.927], [1.634, 7.581, 19.972], [2.282, 7.19, 15.919], [5.342, 8.807, 19.344], [2.559, 2.931, 13.771]]}, "notes_on_the_results": {"known_limit": "Where our DFT code holds a lanthanide's 4f shell in the core, it uses pslibrary's PAW files with an added f projector. That projector was set by agreement with VASP, so a repeat in VASP isn't wholly independent. "}, "run_times": ["melt and quench of 2 cells with the learned potential PET-MAD, 64 runs (167 atoms): 2,079 to 9,464 s each on 4 vCPUs (AMD EPYC, Intel Xeon).", "r²SCAN relaxation in our DFT code, 127 runs (167 atoms): 166 to 764 s each on 16 vCPUs (AMD EPYC, Intel Xeon).", "HSE06 single point in our DFT code, 4 runs (167 atoms): 463 to 773 s each on 16 vCPUs (AMD EPYC)."]}